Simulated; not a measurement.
{"formula": "Ag2NiVSe4", "space_group": "P-42m", "property": "magnetic ground state among collinear orders", "method": {"name": "r²SCAN+rVV10", "program": "dft", "known_error": "On insulators without a U in our tests, it told rightly whether a magnet has a net moment or is an antiferromagnet in 124 of 135, missed measured ordered moments by 0.4 μB on average, and gave an order to 9 of 22 that really have none. Its competing phases and elements may have used any of our builds. Put on one zero, their energies agreed within 0.13 meV per atom in nine of ten, but about one magnetic run in fifty ended in another state."}, "notes": ["The moments are spins alone, and a site's is that within a sphere whose radius is about 0.4 of its atom's shortest bond.", "r²SCAN's large moments can open a gap in a chalcogenide or pnictide of Fe, Co or Ni that is really a metal, as FeSe is, though a real gap may also be over twice as wide."], "caution": "Some of these results are doubtful; see the notes after them.", "structure": {"cell": {"a": 6.012, "c": 5.58}, "sites": [["Ag", "2e", 0.5, 0, 0], ["Ni", "1b", 0.5, 0.5, 0.5], ["V", "1d", 0.5, 0.5, 0], ["Se", "4n", 0.2782, 0.2782, 0.2603]], "relaxed_in": "r²SCAN+rVV10", "starting_structure": "a calculated one from the Open Quantum Materials Database"}, "values": {"magnetic_order": "antiferromagnetic", "kind_of_order_is_decided_in_this_method": false, "net_moment_μB_per_formula_unit": 0.0, "site_moments_μB": {"Ni": [0.81, -0.81], "V": [0.52, -0.52, 0.17, -0.17], "Se": [0.05, -0.05]}, "list_of_orders_from_another_structure_or_filling": [{"order": "spins opposed in all of the Ni–V pairs at 2.78 Å and all of the Ni–Ni pairs at 6.01 Å (0.4 μB on only half of the V)", "energy_meV_per_magnetic_atom": -27}, {"order": "spins opposed in half of the Ni–V pairs at 2.78 Å, all of the Ni–Ni pairs at 6.01 Å and all of the V–V pairs at 6.01 Å (0.2 μB on V)", "energy_meV_per_magnetic_atom": -24}, {"order": "spins opposed in half of the Ni–V pairs at 2.78 Å, half of the Ni–Ni pairs at 6.01 Å and half of the V–V pairs at 6.01 Å (0.2 μB on V)", "energy_meV_per_magnetic_atom": -23}, {"order": "parallel spins (0.2 μB on V), with some smaller moments reversed", "energy_meV_per_magnetic_atom": 0}, {"order": "the ground state's order (spins opposed in all of the Ni–V pairs at 2.78 Å, all of the Ni–Ni pairs at 6.01 Å and all of the V–V pairs at 6.01 Å)", "energy_meV_per_magnetic_atom": 2.0}]}, "ground_state": {"method": "r²SCAN+rVV10", "program": "dft", "energy_above_hull_meV_per_atom": 85}, "notes_on_the_results": {"notes": ["By their coarse meshes of k-points, the list's energies can be several meV off.", "The runs in the list of orders had another structure, spin state or filling of the orbitals than the ground state, so their energies don't measure the coupling of its spins.", "The magnetic order is undecided, since the lowest states are too close to rank with confidence. One of them has a net moment of 1.0 μB per formula unit, and the values are for another. Spins are opposed in all of the Ni–V pairs at 2.79 Å. The spins form alternating (112) layers, 2.3 Å apart.", "This is the lowest state found from 17 collinear starts. The list's distances and energies, per magnetic atom, are from rougher runs with fewer k-points, on the structure to which parallel spins first relaxed. With the two compared states relaxed and with the full k-points, this state lies 8.5 meV per magnetic atom below parallel spins. The order that is lowest in the list has no final run to set against this one, so the pattern of the opposed spins is in doubt. Started afresh on this order's own structure, parallel spins turn into another state, which has a net moment of 1.0 μB per formula unit, and lies 6.4 meV per magnetic atom above this one. The list leaves out further states, from −23 up. The atoms that count as magnetic here are all of the Ni and half of the V.", "Parallel spins gain 39 meV per magnetic atom on leaving the crystal's symmetry, under which the electrons share a degenerate level's orbitals equally. That comes from filling some of those orbitals rather than others, together with the distortion, and mostly from the filling if the atoms hardly move. The comparison of the orders allows for it.", "In its magnetic order, a distortion shifts atoms by up to 0.08 Å, which is averaged out in the structure that is given. Before that averaging, half of V has 4 Se at 2.36 Å and half has 4 Se at 2.40 Å."]}}